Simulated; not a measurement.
{"material": "amorphous La₈₁Si₁₉ oxide", "family": "amorphous high-κ oxides", "design": {"base": "La", "second": "Si", "second_percent": 19, "third": null, "third_percent": 0, "fourth": null, "fourth_percent": 0, "nitrogen": 0}, "nominal_atomic_percent": {"La": 31.21, "O": 61.46, "Si": 7.32}, "method": "One cell of this glass, which learned potentials quenched from the melt and DFT then relaxed. One cell's values scatter about the glass's. Springs kept the hot anions from pairing. So fast a quench leaves more disorder than a real glass has, and the composition may really crystallise or unmix. VASP then calculated the cells in r²SCAN+rVV10 at one k-point, without spin. A cell counts as relaxed if no force is over 0.15 eV/Å. A learned potential proposes how the ions follow a strain or a field, and directions in which it slides are pinned. That can leave one cell's modulus a fifth too high. The moduli are Voigt's averages, an upper bound. Neighbours are counted within 1.32 times the cation's usual distance to its three nearest anions, and their means are over the cations. The mean bond length averages each kind of bond's median. The formation energy is from the elements' crystals and molecules, whose runs had their own cutoff and k-meshes, with no correction. The electrons' responses are plain r²SCAN's. The spectrum is of independent electrons on a finer mesh, with the empty bands raised by HSE06's shift. Tauc's line is fitted where α is 30,000 to 200,000 per cm, and no gap is given where it ends well below the cells' lowest transitions. The index is at 633 nm, from ε∞ in a finite field, with that spectrum's dispersion.", "check_against_measurements": {"summary": "Against measurements on dense films and bulk glasses of oxides and oxynitrides, this method's mean error, and its root-mean-square error in a change, were: density 1% low and 5% (45 cases); Young's modulus 18% low and 21% (29 cases); index 1% high and 3% (34 cases); dielectric constant κ 3% low and 37% (76 cases); Tauc gap 13% low and 23% (31 cases, and 1 with no value). Over amorphous materials of all sorts, they were 1% high and 2% for 50 bond lengths, and 1% high and 13% for 53 coordination numbers. No formation energy or thermal conductivity was compared.", "properties": {"density": {"bar": "met", "least_change_taken_as_resolved": "12%"}, "Young's modulus": {"bar": "missed, with an error in a change of 21% (23% among films), against a bar of 11% and 64% for predicting no change", "least_change_taken_as_resolved": "26%"}, "refractive index": {"bar": "missed, with an error in a change of 4.1% among films, against a bar of 3.5% and 19% for predicting no change", "least_change_taken_as_resolved": "7%"}, "dielectric constant κ": {"bar": "missed, with an error in a change of 37% (45% among films), against a bar of 15% and 90% for predicting no change", "least_change_taken_as_resolved": "57%"}, "Tauc gap": {"bar": "missed, with an error in a change of 23%, against a bar of 9% and 39% for predicting no change", "least_change_taken_as_resolved": "26%"}, "mean bond length": {"bar": "missed, with an error in a change of 2.7% among films, against a bar of 2% and 22% for predicting no change", "least_change_taken_as_resolved": "4%"}, "mean coordination number": {"bar": "missed, with an error in a change of 13% (15% among films), against a bar of 10% and 69% for predicting no change", "least_change_taken_as_resolved": "17%"}}}, "known_limit": "In the comparison with measurements, five of nine films with much La or Zr had a calculated κ of 1.6 to 1.8 times the measured one, though two of LaLuO₃ had a third too little. So a rise in κ that comes from adding either may not be real.", "atoms_in_the_cell": {"La": 32, "O": 64, "Si": 8}, "density_g_per_cm3": 5.631, "youngs_modulus_gpa": 75.507, "mean_coordination": 6.125, "mean_bond_length_angstrom": 2.362, "formation_energy_ev_per_atom": -3.598, "bulk_modulus_gpa": 77.167, "shear_modulus_gpa": 28.239, "failures": [], "structure_from_the_learned_potential": {"cubic_cell_side_angstrom": 11.893, "positions_angstrom": {"La": [[8.29, 3.728, 3.797], [3.616, 8.047, 10.844], [6.24, 0.074, 10.785], [0.121, 8.757, 10.269], [8.497, 9.966, 1.583], [9.442, 8.752, 4.716], [3.299, 11.061, 8.563], [6.004, 1.349, 2.121], [0.826, 9.046, 2.545], [2.204, 5.533, 8.145], [6.788, 9.613, 7.677], [3.677, 3.226, 11.038], [8.544, 7.166, 10.413], [0.081, 2.366, 2.691], [6.772, 1.944, 7.366], [5.096, 4.575, 5.196], [10.072, 6.414, 1.859], [0.407, 5.062, 11.262], [10.524, 2.379, 6.275], [3.254, 7.896, 5.714], [2.275, 2.768, 5.632], [0.748, 11.29, 5.954], [9.733, 11.131, 8.834], [6.363, 5.818, 1.582], [2.602, 5.667, 2.6], [11.863, 5.508, 4.897], [8.463, 5.928, 6.867], [0.754, 1.81, 9.04], [2.677, 11.438, 11.88], [4.551, 11.64, 5.373], [9.361, 2.736, 0.53], [4.563, 9.074, 2.294]], "O": [[4.586, 1.334, 0.181], [7.265, 4.21, 5.954], [6.824, 6.576, 8.609], [7.337, 7.834, 5.898], [5.266, 9.211, 5.06], [1.849, 0.967, 1.795], [9.638, 10.74, 11.419], [2.067, 9.739, 10.031], [1.801, 3.876, 9.645], [5.387, 11.56, 7.5], [1.124, 7.268, 6.918], [2.765, 5.471, 5.24], [4.655, 6.175, 7.009], [5.837, 4.383, 11.613], [2.687, 9.205, 0.927], [8.952, 3.272, 7.998], [4.576, 7.161, 1.0], [5.854, 3.928, 3.06], [4.79, 2.431, 6.176], [11.887, 8.983, 5.27], [6.596, 0.07, 4.298], [8.189, 4.156, 10.407], [0.387, 1.46, 4.918], [11.163, 4.133, 1.179], [0.5, 6.601, 2.773], [9.491, 6.218, 4.291], [2.845, 10.154, 6.419], [0.524, 3.938, 6.842], [8.435, 4.749, 1.665], [10.321, 8.709, 2.574], [2.386, 4.591, 0.544], [4.005, 11.409, 2.426], [11.608, 0.017, 10.296], [7.714, 0.172, 8.853], [6.684, 11.21, 1.033], [10.681, 3.328, 10.112], [3.254, 1.305, 4.056], [2.627, 1.056, 10.066], [1.517, 6.893, 10.021], [11.629, 9.431, 7.888], [9.111, 11.083, 3.749], [10.575, 3.622, 4.32], [0.2, 10.363, 0.455], [2.104, 0.908, 7.225], [8.002, 7.574, 0.691], [1.43, 3.908, 3.612], [10.765, 7.009, 11.443], [8.223, 10.667, 6.106], [4.582, 10.42, 10.634], [7.249, 8.684, 3.374], [4.265, 5.981, 9.541], [8.252, 1.956, 2.399], [10.869, 0.88, 0.861], [1.745, 10.999, 3.71], [5.557, 6.8, 4.038], [10.41, 7.364, 6.634], [7.228, 2.123, 11.665], [4.815, 8.324, 8.497], [9.746, 5.585, 8.943], [5.939, 2.776, 9.496], [2.855, 8.044, 3.487], [8.557, 9.031, 9.07], [8.506, 1.351, 5.491], [11.125, 0.551, 7.502]], "Si": [[6.754, 3.383, 10.751], [8.133, 11.768, 4.853], [11.748, 8.267, 6.762], [9.467, 4.037, 9.316], [6.374, 8.087, 4.599], [11.058, 11.497, 11.79], [2.65, 0.248, 2.988], [5.21, 6.715, 8.435]]}}, "structure_relaxed_by_dft": {"cubic_cell_side_angstrom": 11.886, "positions_angstrom": {"La": [[8.291, 3.725, 3.801], [3.616, 8.038, 10.827], [6.24, 0.052, 10.774], [0.133, 8.76, 10.286], [8.505, 9.965, 1.582], [9.432, 8.729, 4.706], [3.296, 11.064, 8.55], [5.997, 1.361, 2.116], [0.828, 9.036, 2.541], [2.218, 5.534, 8.14], [6.778, 9.607, 7.658], [3.675, 3.212, 11.027], [8.558, 7.182, 10.402], [0.079, 2.366, 2.706], [6.758, 1.93, 7.356], [5.089, 4.573, 5.193], [10.062, 6.405, 1.862], [0.404, 5.058, 11.245], [10.525, 2.375, 6.272], [3.263, 7.898, 5.709], [2.271, 2.758, 5.639], [0.739, 11.278, 5.952], [9.73, 11.126, 8.852], [6.363, 5.812, 1.567], [2.62, 5.663, 2.589], [0.004, 5.512, 4.908], [8.463, 5.908, 6.875], [0.753, 1.813, 9.026], [2.676, 11.429, 11.877], [4.536, 11.634, 5.361], [9.348, 2.75, 0.531], [4.579, 9.078, 2.273]], "O": [[4.58, 1.32, 0.183], [7.247, 4.214, 5.93], [6.835, 6.573, 8.612], [7.334, 7.811, 5.885], [5.266, 9.207, 5.068], [1.857, 1.001, 1.775], [9.627, 10.756, 11.427], [2.069, 9.752, 10.012], [1.806, 3.867, 9.637], [5.382, 11.553, 7.495], [1.123, 7.266, 6.93], [2.733, 5.47, 5.282], [4.662, 6.167, 6.998], [5.823, 4.362, 11.612], [2.669, 9.179, 0.906], [8.944, 3.302, 7.97], [4.608, 7.183, 0.966], [5.838, 3.919, 3.059], [4.778, 2.435, 6.178], [11.872, 8.98, 5.276], [6.588, 0.086, 4.317], [8.178, 4.14, 10.396], [0.366, 1.452, 4.911], [11.158, 4.129, 1.171], [0.522, 6.593, 2.763], [9.475, 6.229, 4.277], [2.847, 10.149, 6.402], [0.535, 3.909, 6.854], [8.425, 4.734, 1.658], [10.316, 8.698, 2.569], [2.395, 4.607, 0.536], [3.982, 11.384, 2.441], [11.606, 0.06, 10.314], [7.712, 0.185, 8.844], [6.663, 11.187, 1.048], [10.674, 3.306, 10.104], [3.234, 1.292, 4.064], [2.634, 1.053, 10.06], [1.518, 6.899, 10.025], [11.592, 9.418, 7.901], [9.099, 11.071, 3.726], [10.578, 3.648, 4.33], [0.2, 10.377, 0.473], [2.104, 0.898, 7.208], [7.995, 7.551, 0.684], [1.456, 3.903, 3.614], [10.783, 7.018, 11.447], [8.233, 10.648, 6.096], [4.597, 10.377, 10.629], [7.238, 8.679, 3.356], [4.266, 5.976, 9.531], [8.25, 1.955, 2.406], [10.85, 0.9, 0.891], [1.68, 11.007, 3.676], [5.54, 6.788, 4.024], [10.399, 7.337, 6.628], [7.221, 2.101, 11.661], [4.819, 8.321, 8.468], [9.759, 5.589, 8.961], [5.926, 2.761, 9.484], [2.87, 8.051, 3.486], [8.523, 9.054, 9.088], [8.518, 1.349, 5.487], [11.123, 0.541, 7.5]], "Si": [[6.746, 3.366, 10.745], [8.136, 11.757, 4.846], [11.728, 8.257, 6.77], [9.462, 4.035, 9.312], [6.369, 8.077, 4.587], [11.05, 11.517, 11.801], [2.624, 0.252, 2.978], [5.22, 6.709, 8.426]]}}, "run_times": ["melt and quench on the learned potential PET-MAD-S 1.6 (with VASP's single points, to correct its pressure), 6 runs (101 to 104 atoms): 4,390 to 8,163 s each on 4 vCPUs (AMD EPYC, Intel Xeon).", "r²SCAN+rVV10 relaxation in VASP, 6 runs (101 to 104 atoms): 681 to 1,294 s each on 16 vCPUs (AMD EPYC, Intel Xeon).", "r²SCAN response to a field in VASP, 4 runs (101 to 104 atoms): 1,771 to 5,087 s each on 16 vCPUs (AMD EPYC, Intel Xeon).", "r²SCAN+rVV10 force constants in VASP, 4 runs (101 to 104 atoms): 1,684 to 2,998 s each on 16 vCPUs (AMD EPYC, Intel Xeon).", "r²SCAN+rVV10 elastic constants in VASP, 6 runs (101 to 104 atoms): 2,502 to 3,332 s each on 16 vCPUs (AMD EPYC, Intel Xeon).", "HSE06 levels in VASP, 4 runs (101 to 104 atoms): 468 to 541 s each on 16 vCPUs (AMD EPYC, Intel Xeon).", "r²SCAN optical spectrum in VASP, 4 runs (101 to 104 atoms): 1,383 to 2,120 s each on 16 vCPUs (AMD EPYC, Intel Xeon).", "r²SCAN response to a field in VASP (again, by damped steps, as the Born charges had missed their sum rule) (104 atoms): 7,327 s on 16 vCPUs (AMD EPYC)."]}